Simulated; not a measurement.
{"formula": "ZnS", "space_group": "P3m1", "property": "electric field gradients and quadrupole couplings", "method": {"name": "r²SCAN", "program": "dft", "known_error": "In our tests on 74 crystals, 83 quadrupole couplings of various elements lay typically 10% from the measured ones, and within 25% four times in five, though small ones can be far off."}, "notes": ["The gradients are for atoms at rest. Vzz is the tensor's principal value of largest size. A coupling is the size of eQVzz/h, for the isotope's tabulated quadrupole moment Q (Stone, IAEA, INDC(NDS)-0833, 2021). A site's number counts its element's sites in the structure's order.", "The remaining notes are on the crystal's structure and ground state.", "The gap in r²SCAN is typically 20 to 30% too narrow, by our tests."], "values": {"sites": {"Zn1": {"Vzz_1e21_V_per_m2": 0.016, "asymmetry": 0.0, "Vzz_axis": "along c (towards a neighbouring S)", "isotope": "67Zn", "quadrupole_coupling_size_MHz": 0.047, "highest_NQR_line_MHz": 0.014}, "Zn2": {"Vzz_1e21_V_per_m2": 0.026, "asymmetry": 0.0, "Vzz_axis": "along c (towards a neighbouring S)", "isotope": "67Zn", "quadrupole_coupling_size_MHz": 0.075, "highest_NQR_line_MHz": 0.023}, "Zn3": {"Vzz_1e21_V_per_m2": 0.0}, "Zn4": {"Vzz_1e21_V_per_m2": 0.0}, "Zn5": {"Vzz_1e21_V_per_m2": 0.0}, "Zn6": {"Vzz_1e21_V_per_m2": 0.0}, "Zn7": {"Vzz_1e21_V_per_m2": -0.096, "asymmetry": 0.0, "Vzz_axis": "along c (towards a neighbouring S)", "isotope": "67Zn", "quadrupole_coupling_size_MHz": 0.283, "highest_NQR_line_MHz": 0.085}, "Zn8": {"Vzz_1e21_V_per_m2": 0.0}, "Zn9": {"Vzz_1e21_V_per_m2": 0.0}, "Zn10": {"Vzz_1e21_V_per_m2": 0.0}, "Zn11": {"Vzz_1e21_V_per_m2": 0.0}, "Zn12": {"Vzz_1e21_V_per_m2": -0.092, "asymmetry": 0.0, "Vzz_axis": "along c (towards a neighbouring S)", "isotope": "67Zn", "quadrupole_coupling_size_MHz": 0.272, "highest_NQR_line_MHz": 0.082}, "Zn13": {"Vzz_1e21_V_per_m2": 0.0}, "Zn14": {"Vzz_1e21_V_per_m2": 0.0}, "Zn15": {"Vzz_1e21_V_per_m2": 0.0}, "Zn16": {"Vzz_1e21_V_per_m2": 0.0}, "Zn17": {"Vzz_1e21_V_per_m2": 0.02, "asymmetry": 0.0, "Vzz_axis": "along c (towards a neighbouring S)", "isotope": "67Zn", "quadrupole_coupling_size_MHz": 0.059, "highest_NQR_line_MHz": 0.018}, "Zn18": {"Vzz_1e21_V_per_m2": 0.032, "asymmetry": 0.0, "Vzz_axis": "along c (towards a neighbouring S)", "isotope": "67Zn", "quadrupole_coupling_size_MHz": 0.094, "highest_NQR_line_MHz": 0.028}, "S1": {"Vzz_1e21_V_per_m2": 0.074, "asymmetry": 0.0, "isotope": "33S", "quadrupole_coupling_size_MHz": 0.124, "highest_NQR_line_MHz": 0.062}, "S2": {"Vzz_1e21_V_per_m2": 0.012, "asymmetry": 0.0, "isotope": "33S", "quadrupole_coupling_size_MHz": 0.02, "highest_NQR_line_MHz": 0.01}, "S3": {"Vzz_1e21_V_per_m2": 0.009, "asymmetry": 0.0, "isotope": "33S", "quadrupole_coupling_size_MHz": 0.015, "highest_NQR_line_MHz": 0.007}, "S4": {"Vzz_1e21_V_per_m2": 0.007, "asymmetry": 0.0, "isotope": "33S", "quadrupole_coupling_size_MHz": 0.012, "highest_NQR_line_MHz": 0.006}, "S5": {"Vzz_1e21_V_per_m2": 0.008, "asymmetry": 0.0, "isotope": "33S", "quadrupole_coupling_size_MHz": 0.013, "highest_NQR_line_MHz": 0.007}, "S6": {"Vzz_1e21_V_per_m2": 0.0}, "S7": {"Vzz_1e21_V_per_m2": 0.196, "asymmetry": 0.0, "isotope": "33S", "quadrupole_coupling_size_MHz": 0.33, "highest_NQR_line_MHz": 0.165}, "S8": {"Vzz_1e21_V_per_m2": 0.007, "asymmetry": 0.0, "isotope": "33S", "quadrupole_coupling_size_MHz": 0.012, "highest_NQR_line_MHz": 0.006}, "S9": {"Vzz_1e21_V_per_m2": 0.008, "asymmetry": 0.0, "isotope": "33S", "quadrupole_coupling_size_MHz": 0.013, "highest_NQR_line_MHz": 0.006}, "S10": {"Vzz_1e21_V_per_m2": 0.009, "asymmetry": 0.0, "isotope": "33S", "quadrupole_coupling_size_MHz": 0.015, "highest_NQR_line_MHz": 0.007}, "S11": {"Vzz_1e21_V_per_m2": 0.0}, "S12": {"Vzz_1e21_V_per_m2": 0.194, "asymmetry": 0.0, "isotope": "33S", "quadrupole_coupling_size_MHz": 0.326, "highest_NQR_line_MHz": 0.163}, "S13": {"Vzz_1e21_V_per_m2": 0.005, "asymmetry": 0.0, "isotope": "33S", "quadrupole_coupling_size_MHz": 0.0085, "highest_NQR_line_MHz": 0.0043}, "S14": {"Vzz_1e21_V_per_m2": 0.008, "asymmetry": 0.0, "isotope": "33S", "quadrupole_coupling_size_MHz": 0.013, "highest_NQR_line_MHz": 0.007}, "S15": {"Vzz_1e21_V_per_m2": 0.008, "asymmetry": 0.0, "isotope": "33S", "quadrupole_coupling_size_MHz": 0.013, "highest_NQR_line_MHz": 0.007}, "S16": {"Vzz_1e21_V_per_m2": 0.006, "asymmetry": 0.0, "isotope": "33S", "quadrupole_coupling_size_MHz": 0.011, "highest_NQR_line_MHz": 0.005}, "S17": {"Vzz_1e21_V_per_m2": 0.075, "asymmetry": 0.0, "isotope": "33S", "quadrupole_coupling_size_MHz": 0.125, "highest_NQR_line_MHz": 0.063}, "S18": {"Vzz_1e21_V_per_m2": 0.007, "asymmetry": 0.0, "isotope": "33S", "quadrupole_coupling_size_MHz": 0.012, "highest_NQR_line_MHz": 0.006}}}, "structure": {"cell": {"a": 3.811, "c": 56.03}, "sites": [["Zn", "1a", 0, 0, 0], ["Zn", "1a", 0, 0, 0.1112], ["Zn", "1a", 0, 0, 0.2778], ["Zn", "1a", 0, 0, 0.4445], ["Zn", "1a", 0, 0, 0.6111], ["Zn", "1a", 0, 0, 0.7777], ["Zn", "1b", "1/3", "2/3", 0.0556], ["Zn", "1b", "1/3", "2/3", 0.2223], ["Zn", "1b", "1/3", "2/3", 0.3889], ["Zn", "1b", "1/3", "2/3", 0.5556], ["Zn", "1b", "1/3", "2/3", 0.7222], ["Zn", "1b", "1/3", "2/3", 0.8889], ["Zn", "1c", "2/3", "1/3", 0.1667], ["Zn", "1c", "2/3", "1/3", 0.3334], ["Zn", "1c", "2/3", "1/3", 0.5], ["Zn", "1c", "2/3", "1/3", 0.6667], ["Zn", "1c", "2/3", "1/3", 0.8333], ["Zn", "1c", "2/3", "1/3", 0.9445], ["S", "1a", 0, 0, 0.0416], ["S", "1a", 0, 0, 0.1529], ["S", "1a", 0, 0, 0.3195], ["S", "1a", 0, 0, 0.4861], ["S", "1a", 0, 0, 0.6528], ["S", "1a", 0, 0, 0.8194], ["S", "1b", "1/3", "2/3", 0.0973], ["S", "1b", "1/3", "2/3", 0.2639], ["S", "1b", "1/3", "2/3", 0.4306], ["S", "1b", "1/3", "2/3", 0.5972], ["S", "1b", "1/3", "2/3", 0.7638], ["S", "1b", "1/3", "2/3", 0.9306], ["S", "1c", "2/3", "1/3", 0.2084], ["S", "1c", "2/3", "1/3", 0.375], ["S", "1c", "2/3", "1/3", 0.5417], ["S", "1c", "2/3", "1/3", 0.7083], ["S", "1c", "2/3", "1/3", 0.8749], ["S", "1c", "2/3", "1/3", 0.9861]], "relaxed_in": "r²SCAN", "starting_structure": "a calculated one from the Materials Project"}, "ground_state": {"method": "r²SCAN", "program": "dft", "energy_above_hull_meV_per_atom": 0, "magnetic_order": "none"}, "notes_on_the_results": {"notes": ["At Zn3, Zn4, Zn5, Zn6, Zn8, Zn9, Zn10, Zn11, Zn13, Zn14, Zn15, Zn16, S6 and S11, Vzz is under 0.005 in size, and is counted as zero."]}, "run_times": {"this_property": ["r²SCAN single point with electric field gradients (36 atoms, 100 k-points): 18 s on 16 vCPUs (AMD EPYC)."]}}